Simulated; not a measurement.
{"formula": "NaHg2InS4", "space_group": "I-42m", "property": "Bader charges", "method": {"name": "r²SCAN+rVV10, with Bader's analysis of the density", "program": "our DFT code", "known_error": "In our tests on over 100 crystals, our DFT code's and VASP's mean charges of an element differed by 0.01 e in the median, and by about 0.3 e at most, in perchlorates, where our DFT code's match a calculation with all the electrons."}, "notes": ["A Bader charge is not an oxidation state: in a salt it's usually smaller, and in an alloy it also counts how the atoms share the space.", "Our own script averages the atoms' charges, and gives any maximum of the density on a bond between two like atoms of a non-metal or metalloid to those atoms.", "The values leave out spin–orbit coupling.", "The remaining notes are on the crystal's structure and ground state.", "Without spin–orbit coupling, a narrow gap in r²SCAN+rVV10 of a compound of Sb, Te, Hg or Tl can be too wide as well as too narrow."], "values": {"mean_charges_e": {"Na": 0.85, "Hg": 0.59, "In": 1.35, "S": -0.85}, "mean_basin_volumes_Å3": {"Na": 9.8, "Hg": 26.0, "In": 19.0, "S": 31.5}}, "structure": {"cell": {"a": 6.113, "c": 11.075}, "sites": [["Na", "2a", 0, 0, 0], ["Hg", "4d", 0, 0.5, 0.25], ["In", "2b", 0, 0, 0.5], ["S", "8i", 0.2351, 0.2351, 0.3744]], "relaxed_in": "r²SCAN+rVV10", "starting_structure": "a calculated one from the Alexandria database"}, "ground_state": {"method": "r²SCAN+rVV10", "program": "our DFT code", "energy_above_hull_meV_per_atom": 71, "magnetic_order": "none"}, "run_times": {"this_property": ["Our DFT code, r²SCAN+rVV10 single point with Bader charges (8 atoms, 200 k-points): 29 s on 4 vCPUs (Intel Xeon)."]}}